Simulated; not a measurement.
{"formula": "La3SnN", "space_group": "Pm-3m", "property": "orbital make-up of the electronic states", "method": {"name": "r²SCAN+rVV10, with Löwdin's projections of the states", "program": "our DFT code", "known_error": "In our tests on 61 crystals, our DFT code and VASP agreed within 0.05 eV on a centre and 1 point on a share nine times in ten, but another choice of orbitals often changes a share by 10 to 60% of itself, and typically moves a centre by 0.1 eV, or by 0.3 for an early metal's d and 0.7 for a metal's p."}, "notes": ["Our DFT code projects the states on free atoms' orbitals, made orthogonal by Löwdin's method, and our own script averages over energy, so counts and shares are approximate.", "A shell's centre is the mean energy of the middle 80% of its filled states, over all its element's atoms, and its marks are the means around their 10% and 90% points. Its count includes its share of the bonds, so a formally empty shell has one too.", "What a shell has below the lowest energy that is counted, as in the 2s bands of N, O and F, is left out, so its count can be short.", "Energies are from the Fermi level, and states are counted down to −12 eV, or −17 for Sn 5s. A shell may have gaps between its marks, so its centre is a mean and needn't be a level. Weight in a distant band can pull a mark far out, and the centre too.", "Densities of states are of both spins, and are converged to about 5%, except beside narrow peaks and in dips. Those at the Fermi level are averaged over about 0.1 eV, so beside a steep edge they take in its tail.", "The rest of the states lies in shells that aren't named, such as most elements' outer s, or in no orbital, as between the atoms. Most metals' empty p shells aren't projected on, so their neighbours' counts and shares take in part of that weight.", "The d shell of La is wide enough to take in part of the neighbours' states, so its weight in the filled states and at the Fermi level can be too high.", "The f shell of La is empty in the free atom, so its count is mixed in from other states, and its weight in the filled states and at the Fermi level depends much on the projection.", "These states are calculated without spin–orbit coupling, which would split Sn 5p."], "structure": {"cell": {"a": 5.089}, "sites": [["La", "3c", 0, 0.5, 0.5], ["Sn", "1a", 0, 0, 0], ["N", "1b", 0.5, 0.5, 0.5]], "relaxed_in": "r²SCAN+rVV10", "starting_structure": "a calculated one from the Materials Project"}, "values": {"filled_shells": {"La 5d": {"electrons_per_atom": 1.9, "centre_eV": -2.06, "lower_mark_eV": -4.9, "upper_mark_eV": -0.3}, "La 4f": {"electrons_per_atom": 0.2, "centre_eV": -2.01, "lower_mark_eV": -3.8, "upper_mark_eV": -0.2}, "Sn 5s": {"electrons_per_atom": 1.4, "centre_eV": -7.29, "lower_mark_eV": -7.6, "upper_mark_eV": -7.0}, "Sn 5p": {"electrons_per_atom": 2.9, "centre_eV": -2.03, "lower_mark_eV": -2.8, "upper_mark_eV": -1.4}, "N 2p": {"electrons_per_atom": 3.9, "centre_eV": -3.22, "lower_mark_eV": -4.3, "upper_mark_eV": -2.2}}, "states_at_the_fermi_level_per_eV_per_atom": 0.62, "mean_states_per_eV_per_atom_in_ranges_from_the_fermi_level": {"−1.5 to 0 eV": 0.33, "−0.3 to 0 eV": 0.55, "0 to 0.3 eV": 0.76, "0 to 1.5 eV": 1.06}, "shares_at_the_fermi_level_percent": {"La 5d": 75, "La 4f": 11, "Sn 5p": 7, "N 2p": 2, "the rest": 4}, "states_at_the_fermi_level_per_eV_per_atom_of_its_element": {"La 5d": 0.77, "La 4f": 0.12, "Sn 5s": 0.012, "Sn 5p": 0.23, "N 2p": 0.054}}, "ground_state": {"method": "r²SCAN+rVV10", "program": "our DFT code", "energy_above_hull_meV_per_atom": 0, "magnetic_order": "none"}, "notes_on_the_results": {"notes": ["Within 1.5 eV of the Fermi level the density of states, per eV and atom and averaged over about 0.1 eV, is highest (1.69) at +1.00 eV. It stays above half of that from +0.48 to +1.23 eV. Within 1.5 eV of the Fermi level it is lowest (0.11) at −1.15 eV."]}, "run_times": {"this_property": ["Our DFT code, r²SCAN+rVV10 single point with density of states (5 atoms, 7×7×7 k-mesh, 13×13×13 k-mesh for the density of states): 18 s on 4 vCPUs (AMD EPYC)."]}}